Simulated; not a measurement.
{"formula": "PbNpF6", "space_group": "Fm-3m", "property": "relaxed structure and formation energy", "method": {"name": "r²SCAN+U (U = 1 eV on Np)", "program": "dft", "known_error": "On 18 oxides and halides of Np and Pu in our tests, each left out of the fit of its elements' energies, it missed measured formation enthalpies by 0.04 eV per atom on average, but, partly against estimated enthalpies, it put some halides 0.05 to 0.27 too low."}, "notes": ["A learned potential took the relaxation's first steps, and DFT finished it. No distortion of lower symmetry was looked for, except any that an order of spins or orbitals brings, so the crystal may be unstable against one.", "The values with spin–orbit coupling rest on a further run, with no atom moved and the spins started along c. All the others leave it out. Without spin–orbit coupling, the formation energy of a compound of Pb or Bi is probably too low.", "The hull is built from a list of measured and predicted phases of these elements, in the same method. Most of those were relaxed by a learned potential and then loosely by DFT, which in a few left the potential's cell as it was.", "The energies of the metals with a U, and of O₂, F₂ and Cl₂, each have a shift that is fitted to measured formation enthalpies.", "In our tests on halides, partly against estimated enthalpies, the method favoured trivalent Np too much, by up to 0.25 eV per atom, which bears on the energy above the hull.", "The formation energy is relative to fcc Pb, Np's fitted energy and F₂'s fitted energy.", "Our list of phases has no other structure of this formula, so none was compared.", "The moments on neptunium are the spins alone, without the orbital moment, which opposes the spin and is usually as large or larger. The real moments on neptunium, and their order, may be quite different, or they may vanish.", "Neptunium has no stable isotope, so this crystal is radioactive.", "The formation energy isn't corrected for spin–orbit coupling.", "In our tests on NpO₂ and PuO₂, the gap in r²SCAN+U was 0.9 to 1.4 eV too narrow (against the measured gaps in McCleskey et al., J. Appl. Phys. 113, 013515, 2013).", "With spin–orbit coupling a gap in r²SCAN+U is usually too narrow, so it needn't be nearer the real one than the gap without.", "r²SCAN+U can choose the wrong magnetic order, or give one to a crystal that really has none."], "caution": "Some of these results are doubtful; see the notes after them.", "values": {"formation_energy_eV_per_atom": -3.381, "energy_above_hull_meV_per_atom": 74, "band_gap_eV": 2.92, "gap_is_direct": false, "least_direct_gap_eV": 2.94, "density_g_per_cm3": 4.69, "volume_Å3_per_atom": 24.72, "magnetic_order": "ferromagnetic", "kind_of_order_is_decided_in_this_method": false, "net_moment_μB_per_formula_unit": 3.0, "band_gap_with_spin_orbit_eV": 2.57, "dimensions_of_bonding": 3, "is_polar": false, "nearest_neighbours_Å": {"Np–F": 2.17, "Pb–F": 2.45}, "neighbours": {"Pb": "6 F at 2.45 Å [PbF₆ octahedron]", "Np": "6 F at 2.17 Å [NpF₆ octahedron]", "F": "1 Np at 2.17 Å and 1 Pb at 2.45 Å"}, "lowest_mixture_of_other_formulas": [{"formula": "Pb2NpF8", "space_group": "C2/m", "share_of_atoms": 0.688, "formation_energy_eV_per_atom": -3.225, "structure_is_from": "Alexandria"}, {"formula": "NpF4", "space_group": "C2/c", "share_of_atoms": 0.312, "formation_energy_eV_per_atom": -3.96, "structure_is_from": "OQMD"}], "energy_above_that_mixture_meV_per_atom": 74}, "structure": {"cell": {"a": 9.249}, "sites": [["Pb", "4a", 0, 0, 0], ["Np", "4b", 0.5, 0.5, 0.5], ["F", "24e", 0.2649, 0, 0]], "relaxed_in": "r²SCAN+U (U = 1 eV on Np)", "before_relaxation": {"source": "a calculated one from the Alexandria database", "space_group": "Fm-3m", "cell": {"a": 9.284}, "sites": [["Pb", "4a", 0, 0, 0], ["Np", "4b", 0.5, 0.5, 0.5], ["F", "24e", 0.2659, 0, 0]]}}, "notes_on_the_results": {"notes": ["Another state ties with parallel spins, which are shown by convention.", "The lowest orders that were compared lie within 1 meV per magnetic atom of each other, so in this method the crystal would order only below about 10 K, if at all, unless other pairs of spins couple more strongly.", "Through its 6 F, Pb shares corners with 6 Np. Through its 6 F, Np shares corners with 6 Pb.", "The magnetic order is undecided, since the lowest states are too close to rank with confidence.", "The gap depends on the order: in r²SCAN+U and on the same k-points, another state, with opposed spins and no net moment, has a gap that is 0.11 eV wider.", "Occupations of the f shells' natural orbitals, out of 1 for each spin, with U = 1 eV on Np: Np, majority 1.00 × 3, 0.11 × 3, 0.00 and minority 0.09 × 3, 0.03 × 3, 0.00. These 5f orbitals are found without spin–orbit coupling, which would mix them, so the real states are combinations of them.", "The electrons with a U may settle in several states, and this is the lowest that a search found in this cell.", "The band gap is indirect, from L to X. Both edges of the gap belong to the majority spin. The least direct gap within one spin lies at X."]}, "run_times": {"relaxation_and_ground_state": ["The learned potential PET-OMat, first guess at the structure, which DFT may not use (8 atoms): 12 s on 4 vCPUs (AMD EPYC).", "r²SCAN+U single point, 10 runs: from 5 s (8 atoms, 3×3×3 k-mesh, spin-polarised, light settings) to 33 s (16 atoms, 32 k-points, spin-polarised, light settings) on 4 vCPUs (Intel Xeon), summing to 3.0 min.", "r²SCAN+U single point (16 atoms, 108 k-points, spin-polarised): 16 s on 16 vCPUs (Intel Xeon).", "r²SCAN+U search for the lowest filling of the orbitals, 2 runs (8 atoms, 16 k-points, spin-polarised, light settings): 9 to 66 s each on 4 vCPUs (Intel Xeon).", "r²SCAN+U relaxation (8 atoms, 4×4×4 k-mesh, spin-polarised, 5 steps): 26 s on 4 vCPUs (Intel Xeon).", "r²SCAN+U single point with band energies, 3 runs (8 atoms, spin-polarised): from 13 s (3×3×3 k-mesh, bands at 11 k-points) to 30 s (6×6×6 k-mesh, bands at 32 k-points) on 4 vCPUs (Intel Xeon), summing to 70 s.", "r²SCAN+U+SOC single point with band energies (8 atoms, 3×3×3 k-mesh, bands at 11 k-points): 65 s on 4 vCPUs (Intel Xeon).", "r²SCAN+U+SOC single point with band energies (8 atoms, 3×3×3 k-mesh, with a search for the band edges over many further k-points): 59 s on 16 vCPUs (Intel Xeon).", "Together these used 48 vCPU-minutes."]}}